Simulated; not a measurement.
{"material": "amorphous Fe₆₅Nb₂₀B₁₅", "nominal_atomic_percent": {"B": 15.0, "Fe": 65.0, "Nb": 20.0}, "how_its_cells_were_made": "The learned potential PET-OMat-S 1.0 cooled 4 melts of about 100 atoms (starting temperature 3100 to 3600 K) at 86 to 100 K/ps, with its pressure corrected to DFT's, to 45% of their starting temperature, and then to 300 K in a few ps. VASP, in r²SCAN at one k-point, with collinear spin from a ferromagnetic start, then relaxed each glass's atoms and volume at 0 K. So fast a quench leaves more disorder than a real glass has, and the composition may really crystallise or unmix.", "cell": "Number 2 of 4. One cell's values scatter about the glass's.", "atoms_in_the_cell": {"B": 15, "Fe": 67, "Nb": 21}, "structure": {"method": "A learned potential's quench, relaxed in r²SCAN by VASP.", "cubic_cell_side_angstrom": 10.803, "positions_angstrom": {"B": [[4.07, 10.8, 7.13], [5.23, 9.04, 5.42], [3.71, 8.19, 5.87], [9.41, 7.15, 3.84], [0.28, 1.63, 6.52], [0.14, 3.38, 0.88], [1.61, 7.39, 8.75], [6.65, 0.9, 1.41], [6.7, 1.18, 4.08], [0.88, 4.61, 4.27], [0.1, 6.97, 4.79], [9.75, 0.14, 6.47], [7.26, 0.23, 9.82], [8.15, 3.72, 10.11], [5.22, 4.08, 2.57]], "Fe": [[7.26, 9.04, 9.21], [3.0, 8.6, 9.9], [6.57, 2.52, 2.49], [8.99, 6.88, 6.06], [8.03, 0.45, 5.42], [9.58, 9.04, 7.76], [1.7, 8.44, 4.8], [0.18, 5.36, 6.23], [6.62, 4.43, 4.2], [5.96, 0.17, 8.2], [5.22, 9.57, 10.55], [9.57, 5.1, 4.01], [7.38, 9.98, 0.81], [2.16, 1.17, 7.51], [1.31, 0.21, 9.92], [9.41, 10.66, 10.28], [4.78, 5.88, 3.59], [4.18, 3.94, 9.81], [3.92, 7.93, 1.2], [4.31, 8.13, 3.79], [7.3, 2.31, 8.74], [10.26, 1.19, 4.63], [3.45, 6.9, 7.65], [10.32, 3.38, 5.51], [0.37, 9.58, 1.0], [6.83, 5.39, 2.07], [2.4, 9.08, 2.52], [6.73, 2.5, 6.19], [3.67, 0.0, 9.13], [6.24, 3.8, 0.36], [0.88, 10.57, 5.84], [2.98, 4.18, 7.68], [7.71, 6.84, 8.19], [2.04, 2.79, 1.22], [8.29, 0.25, 8.03], [0.57, 7.63, 6.79], [10.06, 5.06, 10.58], [4.91, 8.89, 7.77], [0.26, 7.75, 2.75], [0.7, 5.01, 2.04], [2.78, 4.08, 3.29], [2.4, 6.65, 2.91], [10.68, 0.53, 8.23], [9.06, 2.17, 6.96], [2.38, 1.38, 3.16], [6.94, 9.49, 3.93], [0.69, 3.06, 8.03], [0.21, 2.9, 3.11], [8.37, 2.76, 4.27], [0.4, 8.93, 9.46], [7.86, 4.71, 6.13], [3.12, 6.09, 9.73], [9.11, 6.36, 1.9], [5.7, 0.23, 5.7], [7.67, 5.77, 10.51], [4.27, 2.5, 1.64], [0.65, 10.47, 3.26], [1.15, 5.47, 8.33], [2.64, 2.17, 9.71], [0.03, 1.25, 1.27], [4.71, 4.41, 5.87], [10.14, 6.82, 8.72], [1.51, 4.22, 10.25], [7.98, 1.76, 0.24], [7.4, 6.99, 4.05], [10.07, 2.45, 9.96], [8.87, 8.77, 2.4]], "Nb": [[9.73, 9.2, 4.85], [3.71, 5.2, 1.17], [8.64, 0.57, 2.66], [9.23, 4.52, 8.19], [6.08, 4.55, 8.3], [9.03, 7.96, 10.68], [2.21, 9.37, 7.54], [5.29, 1.49, 10.41], [8.82, 3.72, 1.65], [2.89, 0.1, 0.91], [5.67, 6.74, 6.07], [4.51, 2.2, 7.49], [4.66, 2.39, 4.34], [3.28, 10.53, 5.0], [5.11, 10.68, 2.64], [7.29, 8.97, 6.54], [6.4, 7.8, 1.67], [2.04, 2.81, 5.44], [2.6, 6.05, 5.36], [5.41, 7.06, 9.65], [1.16, 6.97, 0.34]]}}, "density": {"method": "The volume that VASP's r²SCAN gave after the learned potential's quench.", "known_error": "Against 31 measured amorphous metals it was 3% high on average, and its root-mean-square error in a change was 9%.", "g_per_cm3": 7.71}}